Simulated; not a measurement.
{"formula": "WIr2Al8", "space_group": "Immm", "property": "Bader charges", "method": {"name": "r²SCAN, with Bader's analysis of the density", "program": "our DFT code", "known_error": "In our tests on over 100 crystals, our DFT code's and VASP's mean charges of an element differed by 0.01 e in the median, and by about 0.3 e at most, in perchlorates, where our DFT code's match a calculation with all the electrons."}, "notes": ["Sites are numbered by element in the order of the structure's list, and are given only where an element's atoms differ by 0.05 e or more.", "A Bader charge is not an oxidation state: in a salt it's usually smaller, and in an alloy it also counts how the atoms share the space.", "Our own script averages the atoms' charges, and gives any maximum of the density on a bond between two like atoms of a non-metal or metalloid to those atoms.", "Electrons between the atoms, as in an electride, count as an atom's unless the density has a maximum there.", "The values leave out spin–orbit coupling.", "The remaining notes are on the crystal's structure and ground state.", "The magnetic orders were compared without spin–orbit coupling, which is strong on W, and can change which is lowest.", "r²SCAN can give a metal moments that are too large, or that the real one lacks, and can choose the wrong order."], "caution": "The crystal's structure or ground state is in some doubt; see the notes after the results.", "values": {"mean_charges_e": {"W": -3.39, "Ir": -5.01, "Al": 1.68}, "charges_of_unlike_sites_e": {"Al1": 1.45, "Al2": 1.71, "Al3": 1.77}, "mean_basin_volumes_Å3": {"W": 32.0, "Ir": 37.0, "Al": 7.5}}, "structure": {"cell": {"a": 4.047, "b": 7.413, "c": 11.056}, "sites": [["W", "2a", 0, 0, 0], ["Ir", "4i", 0, 0, 0.2999], ["Al", "4h", 0, 0.1896, 0.5], ["Al", "4j", 0.5, 0, 0.1507], ["Al", "8l", 0, 0.2802, 0.1595]], "relaxed_in": "r²SCAN", "starting_structure": "a calculated one from the Alexandria database"}, "ground_state": {"method": "r²SCAN", "program": "our DFT code", "energy_above_hull_meV_per_atom": 17, "magnetic_order": "antiferromagnetic", "kind_of_order_is_decided_in_this_method": false}, "notes_on_the_results": {"notes": ["The remaining notes are on the crystal's structure and ground state.", "The magnetic order is undecided, since the lowest states are too close to rank with confidence."]}, "run_times": {"this_property": ["Our DFT code, r²SCAN single point with Bader charges (22 atoms, 288 k-points, spin-polarised): 85 s on 16 vCPUs (AMD EPYC)."]}}